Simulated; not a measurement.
{"fragment": "SiH3N(CH3)2", "formula": "SiC2H9N", "face": "MnP-type RhSi(011)", "about": "Part of a network of reactions for the thermal atomic layer deposition of RhSi on itself. The slab was cut from the crystal at rev-vdW-DF2's lattice (a = 5.570, b = 3.107, c = 6.393 Å), and is 7.0 Å thick, with its lowest 50% of atoms held and Si outermost. In rev-vdW-DF2 it had the lowest surface energy of 38 endings of 9 low-index faces that aren't polar, each in its smallest cell, at chemical potentials midway between those of the film's equilibria with its two neighbouring solids. In rev-vdW-DF2's tests of this slab with Cl, CO and an adatom, a finer k-mesh than the energies' moved an energy of adsorption by up to 0.02 eV (1.2%), and more held layers by 0.05 eV (3.8%), where the percentages are of those energies' mean size. The film is taken to be this form of the crystal, though it may grow in another, or be amorphous.", "method": "Plane-wave PAW DFT. rev-vdW-DF2 made the structures and vibrations, from starts that learned potentials proposed, and r²SCAN+rVV10, optB88-vdW and RPBE are single points on those structures. optB88-vdW is close kin to rev-vdW-DF2, so their agreement shows little, and RPBE has no dispersion, so it binds large fragments too weakly. A star marks what is adsorbed. Each fragment is alone in its cell on a clean face, where a film that grows is crowded and rough. Energies are electronic, with no zero-point energy unless they say so. The slab is Rh48Si48, with its lowest 48 atoms held, in a cell of 1.58 nm² by 25 Å, with a dipole correction. Its k-mesh is 2×2 shifted for structures and 2×2 shifted for energies, which are extrapolated from a Gaussian smearing of 0.2 eV. Each energy had a search for lower electronic states. rev-vdW-DF2's also tested for a magnet, and the other methods have spin only where it found one. Free molecules and solids were relaxed in rev-vdW-DF2 too, in cells and meshes of their own, and each method has one cutoff for them and the slab. Atoms count as bonded within 1.22 times the sum of their covalent radii plus 0.1 Å, and hollows of different stacking aren't told apart. Wavenumbers are with the slab held still, so by the reduced mass the stretch of a bond to one of its atoms is too low, by up to about half where that atom is much the lighter.", "search": "The learned potential PET-MAD relaxed 112 starts, which were made by bringing the free molecule down onto the face, and as that could put its centre on the slab, 48 more that were docked. It then tried 64 changes to the lowest. Another learned potential relaxed 144 more starts. DFT relaxed 5 of the proposed structures.", "known_errors": ["Against 9 binding energies of H, O and small molecules on Ru, Rh and Ir, derived from measurements, the mean absolute error was 0.33 eV (29% of the mean size) in rev-vdW-DF2, 0.49 (43%) in r²SCAN+rVV10, 0.33 (29%) in optB88-vdW and 0.29 (25%) in RPBE. In rev-vdW-DF2, all of them were too strong. RPBE's error is mostly that of NH₃ and two alkanes, which it binds too weakly or not at all. In rev-vdW-DF2, 7 differences between them of over 0.2 eV (0.61 on average) were 25% off, and 100% had the right sign. So rev-vdW-DF2 missed our pass mark (0.2 eV and 25%, with differences under 50% off and 85% right in sign). Trends between faces are barely tested. No measured case had a halogen, a precursor or a large ligand, or was on Mo or a compound.", "A random 75 early fragments were searched again, about three times as hard and from another seed. In rev-vdW-DF2 that found a state over 0.1 eV lower (3% of a mean formation energy) in 6 of them, by at most 0.8 eV. The larger ones among them had had about 50 to 65 starts on PET-MAD, where later ones have 112."], "first_starts_that_became_something_else_on_PET-MAD": {"SiH2N(CH3)2* + H*": 15}, "adsorption_energy_eV": {"reaction": "SiH3N(CH3)2(g) → SiH3N(CH3)2*", "rev-vdW-DF2": -1.76, "r²SCAN+rVV10": -1.98, "optB88-vdW": -1.7, "RPBE": -0.62, "range": "1.36 eV, 90% of their mean size (0.28 eV without RPBE)", "signs": "agree"}, "formation_energy_eV": {"reaction": "2 CH4(g) + NH3(g) + SiH4(g) → SiH3N(CH3)2* + 3 H2(g)", "rev-vdW-DF2": -0.14, "r²SCAN+rVV10": -0.13, "optB88-vdW": -0.12, "RPBE": 1.51, "range": "1.65 eV, 347% of their mean size (0.02 eV without RPBE)", "signs": "differ, but only by RPBE's"}, "desorption": {"about": "Whole, by detailed balance with an ideal gas, assuming that every collision sticks with no barrier, on 15 sites a nm². It may react sooner. The adsorbate's atoms vibrate harmonically on a rigid slab, with imaginary modes and those under 50 cm⁻¹ raised to that, which understates the entropy of what is loosely bound.", "°C": [200, 300, 400], "rev-vdW-DF2_zero_point_change_on_adsorbing_eV": 0.04, "free_energy_of_adsorption_at_10_Pa_eV": {"rev-vdW-DF2": [-0.33, -0.04, 0.25], "r²SCAN+rVV10": [-0.55, -0.26, 0.03], "optB88-vdW": [-0.27, 0.02, 0.31]}, "log10_rate_constant_per_s": {"rev-vdW-DF2": [0.5, 3.6, 5.8], "r²SCAN+rVV10": [-1.9, 1.6, 4.1], "optB88-vdW": [1.1, 4.1, 6.2], "range": [3.0, 2.5, 2.1]}, "unbound_at_this_structure_or_too_weakly_bound_for_a_rate_in": ["RPBE"]}, "in_rev-vdW-DF2": {"bonded": "N to 1 Si; Si to 1 Rh and 1 Si; H to 1 Rh", "bonds_to_the_slab_Å": {"N5–Si(s)": [1.94], "Si10–Rh(s)": [2.36], "Si10–Si(s)": [2.81], "H12–Rh(s)": [1.67]}, "own_bonds_Å": {"C1–N5": 1.49, "N5–C6": 1.49, "N5–Si10": 1.9, "Si10–H11": 1.5, "Si10–H12": 1.79, "Si10–H13": 1.49}, "bader_charge_e": -0.03, "bader_charges_e": {"C1": 0.28, "N5": -1.52, "C6": 0.28, "Si10": 2.34}, "work_function_eV": {"clean": 4.84, "with_it": 4.18}, "d_band_centre_of_the_bonded_atoms_when_clean_eV": -2.07, "largest_move_of_a_slab_atom_Å": 0.29, "wavenumbers_cm-1": "56 67 118 213 223 248 263 292 299 345 359 465 515 547 752 771 872 886 926 1007 1076 1104 1151 1209 1386 1412 1417 1427 1438 1446 1686 2118 2151 2923 2927 3000 3001 3020 3023", "poses_and_their_eV_above_it_on_the_structures_mesh": [["N to 1 Si; Si to 1 Rh and 1 Si; H to 1 Rh", 0.0], ["N to 1 Si", 0.36]], "structure_Å": "C1 0.00 0.00 2.70; H2 1.03 0.38 2.61; H3 -0.29 -0.06 3.76; H4 -0.67 0.69 2.17; N5 -0.07 -1.35 2.09; C6 0.90 -2.26 2.75; H7 1.92 -1.86 2.61; H8 0.85 -3.26 2.30; H9 0.67 -2.33 3.83; Si10 -1.83 -2.06 2.04; H11 -1.74 -3.12 3.09; H12 -3.07 -2.81 0.98; H13 -2.61 -0.91 2.58; Si(s) 0.16 -1.40 0.17; Rh(s) -1.97 -2.61 -0.25"}, "doubts": ["Some of these results are doubtful; see the notes after them."], "notes_on_the_results": {"doubts": ["In DFT 1 of its 5 starts didn't stay whole, and the lowest of those became SiH2N(CH3)2* + H*, so this minimum may be a high and short-lived one, whose energy is no guide to how strongly the face binds it."]}, "run_times": ["a search for a fragment's poses with the learned potential PET-MAD (109 atoms): 950 s on 16 vCPUs (AMD EPYC).", "relaxations with a learned potential, and not DFT (109 atoms): 39 s on one shared H100.", "rev-vdW-DF2 relaxation of a slab, 6 runs (96 to 109 atoms): 34 to 970 s each on 16 vCPUs (AMD EPYC, Intel Xeon).", "rev-vdW-DF2 single point on a slab, with a search for lower electronic states, 3 runs (96 to 109 atoms): 30 to 889 s each on 16 vCPUs (AMD EPYC, Intel Xeon).", "r²SCAN+rVV10 single point on a slab, with a search for lower electronic states, 2 runs (96 to 109 atoms): 138 to 156 s each on 16 vCPUs (AMD EPYC).", "optB88-vdW single point on a slab, with a search for lower electronic states, 2 runs (96 to 109 atoms): 26 to 59 s each on 16 vCPUs (AMD EPYC).", "RPBE single point on a slab, with a search for lower electronic states, 2 runs (96 to 109 atoms): 19 to 99 s each on 16 vCPUs (AMD EPYC, Intel Xeon).", "rev-vdW-DF2 force constants of an adsorbate by finite differences in the DFT code, 3 runs (109 atoms): 435 to 651 s each on 16 vCPUs (AMD EPYC)."]}